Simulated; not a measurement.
{"formula": "Sr2HIO6", "space_group": "P1", "property": "band gap", "method": {"name": "HSE06, without phonons or spin–orbit coupling, but for the values that name the coupling", "program": "dft", "known_error": "In our tests on crystals other than halides to which it gave 4 to 6 eV, HSE06 missed 14 measured band gaps by 0.4 eV on average, nearly always too narrow, and 28 edges of absorption by as much, either way."}, "notes": ["The change that spin–orbit coupling makes to the gap is from HSE06 made self-consistent with it."], "structure": {"cell": {"a": 5.353, "b": 5.74, "c": 5.742, "alpha": 61.59, "beta": 64.72, "gamma": 61.97}, "sites": [["Sr", "1a", 0, 0, 0], ["Sr", "1a", 0.4774, 0.5414, 0.5203], ["H", "1a", 0.8507, 0.5566, 0.9596], ["I", "1a", 0.2387, 0.268, 0.2614], ["O", "1a", 0.0173, 0.5524, 0.4136], ["O", "1a", 0.0473, 0.5478, 0.9332], ["O", "1a", 0.4044, 0.0325, 0.549], ["O", "1a", 0.449, 0.0098, 0.0765], ["O", "1a", 0.518, 0.4483, 0.0382], ["O", "1a", 0.9284, 0.1371, 0.4152]], "relaxed_in": "r²SCAN", "starting_structure": "a calculated one from the Alexandria database"}, "values": {"band_gap_eV": 4.41, "gap_type": "direct", "valence_top_at": "Γ", "conduction_bottom_at": "Γ", "least_direct_gap_eV": 4.41, "band_gap_with_spin_orbit_eV": 4.41, "least_direct_gap_with_spin_orbit_eV": 4.41}, "ground_state": {"method": "r²SCAN", "program": "dft", "energy_above_hull_meV_per_atom": 19, "band_gap_eV": 3.23, "band_gap_with_spin_orbit_eV": 3.24, "magnetic_order": "none"}, "run_times": {"this_property": ["HSE06 single point with band energies, 2 runs (10 atoms): 18 s (3×3×3 k-mesh, bands at 1 k-point) and 26 s (60 k-points, bands at 6 k-points) on 16 vCPUs (Intel Xeon).", "HSE06+SOC single point with band energies (10 atoms, 3×3×3 k-mesh, bands at 1 k-point): 33 s on 16 vCPUs (AMD EPYC).", "Together these used 21 vCPU-minutes."]}}